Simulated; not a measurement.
{"step": "CHCCCHCO* → CHCCCH* + CO*", "face": "Ir(100)", "about": "Part of a network of reactions for the thermal atomic layer deposition of Ir on itself. The slab was cut from the crystal at rev-vdW-DF2's lattice (a = 3.859 Å), and is 7.7 Å thick, with its lowest 60% of atoms held. In rev-vdW-DF2 its surface energy is 22% above that of the lowest face that was tried, (111). In rev-vdW-DF2's tests of this slab with Cl, CO and an adatom, a finer k-mesh than the energies' moved an energy of adsorption by up to 0.009 eV (0.5%), a wider cell (where the site was the same) by 0.02 eV (0.9%), and more held layers by 0.06 eV (3.3%), where the percentages are of those energies' mean size. This face is as it was cut. A real clean Ir(100) takes on a denser, nearly hexagonal top layer, which many adsorbates undo, and which wasn't calculated.", "method": "Plane-wave PAW DFT in our DFT code. rev-vdW-DF2 made the structures and vibrations, from starts that learned potentials proposed, and r²SCAN+rVV10, optB88-vdW and RPBE are single points on those structures. optB88-vdW is close kin to rev-vdW-DF2, so their agreement shows little, and RPBE has no dispersion, so it binds large fragments too weakly. A star marks what is adsorbed. Each fragment is alone in its cell on a clean face, where a film that grows is crowded and rough. Energies are electronic, with no zero-point energy unless they say so. The slab is Ir80, with its lowest 48 atoms held, in a cell of 1.19 nm² by 25 Å, with a dipole correction. Its k-mesh is 2×2 shifted for structures and 3×3 shifted for energies, which are extrapolated from a Gaussian smearing of 0.2 eV. Each energy had a search for lower electronic states. rev-vdW-DF2's also tested for a magnet, and the other methods have spin only where it found one. Wavenumbers are with the slab held still, so by the reduced mass the stretch of a bond to one of its atoms is too low, by up to about half where that atom is much the lighter. Reactants and products are each at their lowest found, and apart, from runs that aren't among those timed here. Atoms count as bonded within 1.22 times the sum of their covalent radii plus 0.1 Å, and hollows of different stacking aren't told apart.", "search": "The learned potential PET-MAD began 18 scans and 40 guesses with the bonds half made, and refined the lowest, which it also tried at 24 other places. Another learned potential climbed from 32 copies of the lowest tops. DFT tried 4 of the lowest paths, and a lower one may exist. Moves between sites and conformers are taken to be faster than the step. One calculator jumped between all these structures, which is the likely cause of any warning on its trajectory's energy.", "known_errors": ["Against 15 barriers of small molecules on Ru, Rh, Ir and NiAl, derived from measurements (three are those of functionals that match molecular beams, one of them RPBE), the mean absolute error was 0.41 eV (46% of the mean size) in rev-vdW-DF2, 0.50 (55%) in r²SCAN+rVV10, 0.35 (39%) in optB88-vdW and 0.16 (18%) in RPBE. On average rev-vdW-DF2 put the 7 from the gas 0.56 eV (77%) too low, the 5 splittings on the surface 0.29 eV (31%) too low and the 3 recombinations 0.28 eV (22%) too high. In rev-vdW-DF2, 29 differences between them of over 0.2 eV (0.87 on average) were 58% off, and 86% had the right sign. So rev-vdW-DF2 missed our pass mark (0.2 eV and 25%, with differences under 50% off and 85% right in sign). RPBE met it. Trends between faces are barely tested. No measured case had a halogen, a precursor or a large ligand, or was on Mo or a silicide.", "A random 162 steps were searched again on PET-MAD alone, about three times as hard and from another seed. In rev-vdW-DF2 its top was over 0.1 eV lower (about 14% of a typical barrier) in 24, and that much higher in 11. Only 10 of the lower ones were converged saddles that lead to the products, and those were at most 0.5 eV lower.", "As a test of the program alone, VASP made r²SCAN+rVV10 single points on the same structures for 1099 steps of smaller fragments without spin. Its barriers differed from our DFT code's by a mean 0.004 eV (0.6% of their mean size), and by at most 0.03."], "outcome": "The top is a saddle that was converged on DFT's forces, with a negative curvature along its mode. DFT relaxations from its two sides gave the structures before and after it. Those could stop at 0.05 eV/Å, so either may be a shelf and no true minimum.", "top_above_the_reactants_eV": {"rev-vdW-DF2": 0.36, "r²SCAN+rVV10": 0.33, "optB88-vdW": 0.39, "RPBE": 0.3, "range": "0.09 eV, 26% of their mean size (0.06 eV without RPBE)"}, "reaction_energy_eV": {"rev-vdW-DF2": -1.22, "r²SCAN+rVV10": -1.37, "optB88-vdW": -1.22, "RPBE": -1.36, "range": "0.15 eV, 12% of their mean size (0.15 eV without RPBE)", "signs": "agree"}, "rates": {"about": "By transition-state theory, at kT/h over the highest in free energy of the top and the two sides, with no tunnelling, diffusion or count of equivalent paths. Where two fragments meet, a constant is per site, and is to be multiplied by both coverages. The adsorbate's atoms vibrate harmonically on a rigid slab, with imaginary modes and those under 50 cm⁻¹ raised to that, which understates the entropy of what is loosely bound.", "°C": [200, 300, 400], "forward": {"rev-vdW-DF2_zero_point_change_to_the_top_eV": -0.06, "rev-vdW-DF2_prefactor_over_the_top_at_300_°C_per_s": "9.3e+12", "log10_rate_constant_per_s": {"rev-vdW-DF2": [9.8, 10.4, 10.8], "r²SCAN+rVV10": [10.0, 10.6, 11.0], "optB88-vdW": [9.4, 10.1, 10.6], "RPBE": [10.4, 10.9, 11.3], "range": [1.0, 0.8, 0.7], "range_without_RPBE": [0.6, 0.5, 0.4]}}, "backward": {"rev-vdW-DF2_zero_point_change_to_the_top_eV": -0.02, "rev-vdW-DF2_prefactor_over_the_top_at_300_°C_per_s": "2.3e+12", "log10_rate_constant_per_s": {"rev-vdW-DF2": [-4.3, -1.4, 0.7], "r²SCAN+rVV10": [-5.6, -2.4, -0.2], "optB88-vdW": [-4.6, -1.6, 0.4], "RPBE": [-5.1, -2.0, 0.1], "range": [1.3, 1.0, 0.9], "range_without_RPBE": [1.3, 1.0, 0.9]}}}, "in_rev-vdW-DF2": {"apart": {"CHCCCHCO*": "C to 2 Ir (×3); C to 1 Ir (×2)", "CHCCCH*": "C to 2 Ir (×4)", "CO*": "C to 1 Ir"}, "along_the_path": {"before": {"eV_against_the_top_on_the_structures_mesh": -0.37, "parting_C5–C7_Å": 1.48, "bonded": "C to 2 Ir (×3); C to 1 Ir (×2)"}, "top": {"eV_against_the_top_on_the_structures_mesh": 0.0, "parting_C5–C7_Å": 1.69, "bonded": "C to 2 Ir (×4); C to 1 Ir"}, "after": {"eV_against_the_top_on_the_structures_mesh": -1.46, "parting_C5–C7_Å": 3.02, "bonded": "C to 2 Ir (×5)"}}, "at_the_top": {"bonds_to_the_slab_Å": {"C1–Ir(s)": [2.12, 2.12], "C3–Ir(s)": [2.16, 2.16], "C4–Ir(s)": [2.1, 2.13], "C5–Ir(s)": [2.22, 2.36], "C7–Ir(s)": [1.92]}, "own_bonds_Å": {"C1–H2": 1.1, "C1–C3": 1.43, "C3–C4": 1.36, "C4–C5": 1.46, "C5–H6": 1.1, "C5–C7": 1.69, "C7–O8": 1.18}, "bader_charge_e": -0.62, "bader_charges_e": {"C1": -0.15, "H2": 0.1, "C3": -0.22, "C4": -0.19, "C5": -0.13, "H6": 0.12, "C7": 0.92, "O8": -1.06}, "work_function_eV": {"clean": 5.81, "with_it": 5.46}, "d_band_centre_of_the_bonded_atoms_when_clean_eV": -2.02, "largest_move_of_a_slab_atom_Å": 0.21, "wavenumbers_cm-1": "316i 58 143 246 268 319 361 381 394 407 468 486 553 591 691 721 855 1050 1059 1108 1618 1816 2969 3021", "structure_Å": "C1 0.00 0.00 1.59; H2 0.01 0.52 2.55; C3 -0.01 -1.43 1.53; C4 0.01 -2.78 1.52; C5 -0.10 -4.22 1.77; H6 -0.70 -4.58 2.62; C7 1.41 -4.88 2.09; O8 1.88 -5.07 3.16; Ir(s) -1.35 0.59 0.07; Ir(s) 1.37 0.58 0.07; Ir(s) -1.42 -2.15 0.07; Ir(s) 1.42 -2.16 0.09; Ir(s) -1.37 -4.88 0.07; Ir(s) 1.46 -4.97 0.17"}}, "run_times": ["a search for a fragment's poses with the learned potential PET-MAD (88 atoms): 1,021 s on 16 vCPUs (Intel Xeon).", "a search for a step's saddles with the learned potential PET-MAD (88 atoms): 942 s on 16 vCPUs (AMD EPYC).", "rev-vdW-DF2 search for a saddle and its ends in our DFT code, with the learned potential PET-MAD choosing the steps, 2 runs (88 atoms): 727 to 1,578 s each on 16 vCPUs (AMD EPYC).", "rev-vdW-DF2 relaxation of a slab in our DFT code (80 atoms): 58 s on 16 vCPUs (Intel Xeon).", "rev-vdW-DF2 single point on a slab in our DFT code, with a search for lower electronic states, 3 runs (80 to 88 atoms): 29 to 641 s each on 16 vCPUs (AMD EPYC, Intel Xeon).", "r²SCAN+rVV10 single point on a slab in our DFT code, with a search for lower electronic states, 2 runs (80 to 88 atoms): 193 to 316 s each on 16 vCPUs (AMD EPYC, Intel Xeon).", "optB88-vdW single point on a slab in our DFT code, with a search for lower electronic states, 2 runs (80 to 88 atoms): 49 to 109 s each on 16 vCPUs (AMD EPYC, Intel Xeon).", "RPBE single point on a slab in our DFT code, with a search for lower electronic states, 2 runs (80 to 88 atoms): 49 to 56 s each on 16 vCPUs (AMD EPYC).", "searches for saddles and their ends with a learned potential, and not DFT (88 atoms): 17 s on one shared H100.", "rev-vdW-DF2 force constants of an adsorbate by finite differences in our DFT code, 2 runs (88 atoms): 710 to 2,670 s each on 16 vCPUs (AMD EPYC, Intel Xeon)."]}